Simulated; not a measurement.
{"formula": "C11H17ClO3Pd", "space_group": "P-1", "property": "refractive index and optical absorption", "method": {"name": "r²SCAN+rVV10 by independent particles, moved to HSE06's gap, without excitons, local fields, phonons or spin–orbit coupling", "program": "dft", "known_error": "In our tests on three crystals of molecules or rare-gas atoms the refractive index was 6 to 9% too high, partly because their relaxed cells are denser than the measured ones."}, "notes": ["If this gap lies between the filled and the empty d levels of Pd, excitations within that shell can absorb light far below it.", "The onsets rest on HSE06's gap, which is too narrow in such crystals, and leave out excitons, which lower a real edge and so take back much of that error, or reverse it. In our two tests, that gap lay 0.3 and 0.4 eV above the measured edge of absorption.", "Coordinates of k are in the reciprocal axes of the conventional cell.", "The remaining notes are on the crystal's structure and ground state.", "In a crystal of molecules, the gap in r²SCAN+rVV10 was typically 35 to 45% narrower than by G₀W₀ in our tests."], "structure": {"cell": {"a": 6.59, "b": 9.54, "c": 10.482, "alpha": 102.56, "beta": 90.27, "gamma": 104.55}, "sites": [["Pd", "2i", 0.1026, 0.0376, 0.358], ["H", "2i", 0.0262, 0.0325, 0.8962], ["H", "2i", 0.0839, 0.4205, 0.7164], ["H", "2i", 0.2138, 0.4976, 0.5126], ["H", "2i", 0.2795, 0.263, 0.2584], ["H", "2i", 0.2618, 0.5263, 0.048], ["H", "2i", 0.2598, 0.5811, 0.8137], ["H", "2i", 0.2808, 0.5466, 0.2188], ["H", "2i", 0.2895, 0.25, 0.9537], ["H", "2i", 0.3018, 0.2323, 0.7132], ["H", "2i", 0.3871, 0.6615, 0.607], ["H", "2i", 0.3807, 0.0879, 0.9418], ["H", "2i", 0.4337, 0.0416, 0.2186], ["H", "2i", 0.375, 0.0648, 0.6964], ["H", "2i", 0.4252, 0.4844, 0.6102], ["H", "2i", 0.4712, 0.7909, 0.3701], ["H", "2i", 0.504, 0.5345, 0.1276], ["H", "2i", 0.4843, 0.7449, 0.95], ["C", "2i", 0.056, 0.7558, 0.7763], ["C", "2i", 0.1165, 0.0361, 0.1599], ["C", "2i", 0.1286, 0.1831, 0.2287], ["C", "2i", 0.1705, 0.5347, 0.7197], ["C", "2i", 0.2429, 0.8073, 0.149], ["C", "2i", 0.2751, 0.9717, 0.1922], ["C", "2i", 0.3071, 0.5459, 0.6054], ["C", "2i", 0.3656, 0.5783, 0.1361], ["C", "2i", 0.4343, 0.7467, 0.1562], ["C", "2i", 0.4297, 0.2086, 0.9548], ["C", "2i", 0.4368, 0.185, 0.7127], ["O", "2i", 0.0083, 0.6124, 0.7155], ["O", "2i", 0.0698, 0.728, 0.1063], ["O", "2i", 0.2274, 0.8268, 0.8278], ["Cl", "2i", 0.0948, 0.8497, 0.478]], "relaxed_in": "r²SCAN+rVV10", "starting_structure": "a measured one from the Crystallography Open Database"}, "values": {"refractive_index_at_long_wavelengths": 1.7, "electronic_permittivity": 2.9, "refractive_index_at_589_nm": 1.74, "refractive_index_at_589_nm_by_polarisation": {"at 37° from a": 1.66, "at 30° from b": 1.76, "at 44° from c": 1.79}, "birefringence_at_long_wavelengths": 0.1, "birefringence_at_589_nm": 0.127, "abbe_number": 26, "onset_of_direct_absorption_at_1_per_μm_eV": 3.82, "onset_above_band_gap_eV": 0.2, "onset_of_direct_absorption_at_10_per_μm_eV": 4.37, "direct_absorption_at_589_nm_per_μm": 0, "efficiency_of_an_ideal_solar_cell_0.5_μm_thick_by_direct_absorption_percent": 0.4}, "ground_state": {"method": "r²SCAN+rVV10", "program": "dft", "energy_above_hull_meV_per_atom": 153, "magnetic_order": "none"}, "notes_on_the_results": {"notes": ["Every transition is moved up by 1.31 eV, which makes the least direct gap 3.61 eV, as in HSE06. That is also its band gap.", "The transition across r²SCAN+rVV10's least direct gap, at the zone-boundary point k = (0.5, −0.5, 0.5), is forbidden or nearly so: its Kane energy 2|p|²/m is under 0.01 eV. The first transition at that point whose mean Kane energy is 1 eV or more lies 1.61 eV higher.", "Some polarisation reaches 1 per μm at 3.69 eV, and at 4.90 eV all of them do, a spread of 1.21 eV. The first polarisation lies at 44° from c and the last at 35° from b, 38° apart. In between, the strongest absorption falls back to 1.1 per μm, at 4.56 eV.", "Up to 11 eV, the mean ε₂, smoothed by 0.1 eV, has 7 peaks, of which the lowest in energy and the most prominent are 1.1 at 4.4 eV, 2.4 at 5.0 eV, 2.3 at 6.5 eV and 1.7 at 7.1 eV."]}, "run_times": {"this_property": ["HSE06 single point with band energies (66 atoms, 16 k-points, bands at 4 k-points): 37 s on 32 vCPUs (Intel Xeon).", "r²SCAN+rVV10 single point with independent-particle optics (66 atoms, 36 k-points, 18-point k-mesh for the optics, 268 bands, k·p interpolation between the k-points): 85 s on 16 vCPUs (Intel Xeon).", "r²SCAN+rVV10 single point with independent-particle optics (66 atoms, 36 k-points, 1 k-point for the optics, 95 empty bands): 51 s on 16 vCPUs (Intel Xeon).", "Together these used 56 vCPU-minutes."]}}